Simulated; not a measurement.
{"formula": "Ca4MgAu", "space_group": "C2/c", "property": "relaxed structure and formation energy", "method": {"name": "r²SCAN", "program": "dft", "known_error": "On alloys and other crystals with few anions or none in our tests, it missed measured formation enthalpies by 0.05 eV per atom and volumes by 1.5% on average. Its competing phases and elements may have used any of our builds. Put on one zero, their energies agreed within 0.13 meV per atom in nine of ten, but about one magnetic run in fifty ended in another state."}, "notes": ["A learned potential took the relaxation's first steps, and DFT finished it. No distortion of lower symmetry was looked for, except any that an order of spins or orbitals brings, so the crystal may be unstable against one.", "The values with spin–orbit coupling rest on a further run, with no atom moved. All the others leave it out.", "The hull is built from a list of measured and predicted phases of these elements, in the same method. Most of those were relaxed by a learned potential and then loosely by DFT, which in a few left the potential's cell as it was.", "In our tests the cohesive energies of 22 transition metals missed by 0.4 eV per atom on average, and a compound carries its elements' errors in proportion.", "The states at the Fermi level are averaged over about 0.1 eV.", "A label such as Ca1 counts that element's sites, in the structure's order.", "The formation energy is relative to fcc Ca, hcp Mg and fcc Au."], "values": {"formation_energy_eV_per_atom": -0.297, "energy_above_hull_meV_per_atom": 71, "cohesive_energy_eV_per_atom": 2.54, "band_gap_eV": 0.0, "states_at_fermi_level_per_eV_per_atom": 0.81, "unenhanced_sommerfeld_coefficient_mJ_per_K2_per_mol_of_atoms": 1.9, "density_g_per_cm3": 3.15, "volume_Å3_per_atom": 33.51, "magnetic_order": "none", "formation_energy_with_spin_orbit_eV_per_atom": -0.305, "band_gap_with_spin_orbit_eV": 0.0, "states_at_fermi_level_with_spin_orbit_per_eV_per_atom": 0.84, "dimensions_of_bonding": 3, "is_polar": false, "nearest_neighbours_Å": {"Ca–Au": 3.03, "Ca–Mg": 3.43}, "neighbours": {"Ca1": "2 Au at 3.03 and 3.05 Å (65° apart), 2 Mg at 3.43 and 3.54 Å and 8 Ca at 3.72 to 3.94 Å", "Ca2": "2 Au at 3.17 and 3.23 Å, 3 Mg (1 at 3.43, 1 at 3.81 and 1 at 3.85 Å) and 8 Ca at 3.72 to 3.95 Å", "Mg": "10 Ca at 3.43 to 3.85 Å", "Au": "8 Ca at 3.03 to 3.23 Å and 2 Au at 3.25 Å"}, "lowest_mixture_of_other_formulas": [{"formula": "Ca5Au2", "space_group": "C2/c", "share_of_atoms": 0.583, "formation_energy_eV_per_atom": -0.573, "structure_is_from": "the Materials Project"}, {"formula": "CaMg2", "space_group": "P6_3/mmc", "share_of_atoms": 0.25, "formation_energy_eV_per_atom": -0.131, "structure_is_from": "the Materials Project"}, {"formula": "Ca", "share_of_atoms": 0.167}], "energy_above_that_mixture_meV_per_atom": 70}, "structure": {"cell": {"a": 9.494, "b": 13.898, "c": 6.501, "beta": 110.32}, "sites": [["Ca", "8f", 0.1096, 0.1711, 0.0567], ["Ca", "8f", 0.2169, 0.4196, 0.364], ["Mg", "4e", 0, 0.6231, 0.25], ["Au", "4e", 0, 0.0009, 0.25]], "relaxed_in": "r²SCAN", "before_relaxation": {"source": "a calculated one from the Alexandria database", "space_group": "C2/c", "cell": {"a": 9.483, "b": 13.982, "c": 6.45, "beta": 110.61}, "sites": [["Ca", "8f", 0.1104, 0.1734, 0.0598], ["Ca", "8f", 0.215, 0.42, 0.3589], ["Mg", "4e", 0, 0.6223, 0.25], ["Au", "4e", 0, 0, 0.25]]}}, "notes_on_the_results": {"notes": ["The crystal lies 71 meV per atom above another structure of this formula, one from Alexandria in space group F-43m. That structure has a formation energy of −0.368 eV per atom and 32.7 Å³ per atom, and is listed with 24 atoms in its primitive cell. On its own mesh of k-points, that structure's gap is zero in r²SCAN.", "No moments survive from a start with parallel spins. The first, coarse run had moments, which died in the relaxation."]}, "run_times": {"relaxation_and_ground_state": ["The learned potential PET-MAD, first guess at the structure, which DFT may not use (12 atoms): 11 s on 4 vCPUs (AMD EPYC).", "r²SCAN single point, 2 runs (12 atoms): 21 s (96 k-points, light settings) and 37 s (24 k-points, spin-polarised) on 4 vCPUs (Intel Xeon).", "r²SCAN single point, 2 runs (12 atoms): 13 s (216 k-points) and 15 s (96 k-points, spin-polarised, light settings) on 16 vCPUs (Intel Xeon).", "r²SCAN relaxation, 2 runs (12 atoms, 96 k-points, spin-polarised, 4 steps): 41 to 42 s each on 16 vCPUs (Intel Xeon).", "r²SCAN single point with band energies (12 atoms, 120 k-points, bands at 188 k-points): 25 s on 16 vCPUs (Intel Xeon).", "r²SCAN single point with density of states (12 atoms, 54 k-points, 432-point k-mesh for the density of states): 11 s on 16 vCPUs (Intel Xeon).", "r²SCAN+SOC single point with density of states (12 atoms, 54 k-points, 432-point k-mesh for the density of states): 1.7 min on 16 vCPUs (Intel Xeon).", "Together these used 72 vCPU-minutes."]}}